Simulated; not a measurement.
{"formula": "C4H6MnN6O3", "space_group": "P2_1/c", "property": "altermagnetism and spin splitting", "method": {"name": "r²SCAN+rVV10", "program": "dft", "known_error": "Its classing of a given order agreed with a second analysis for all 137 antiferromagnets in our tests, so it is as sure as the calculated order and structure."}, "notes": ["These values belong to the calculated collinear order, which may well not be the real one, and another order would have others.", "The remaining notes are on the crystal's structure and ground state.", "Without a U, the gap in r²SCAN+rVV10 of a compound with moments on an open d shell can be several times too narrow.", "r²SCAN+rVV10 can choose the wrong magnetic order, or give one to a crystal that really has none."], "caution": "The crystal's structure or ground state is in some doubt; see the notes after the results.", "values": {"is_altermagnet": false, "largest_spin_moment_within_a_sphere_μB": 4.19, "best_other_order_less_best_altermagnet_meV_per_magnetic_atom": -1.2}, "structure": {"cell": {"a": 7.406, "b": 11.062, "c": 12.046, "beta": 118.79}, "sites": [["Mn", "2a", 0, 0, 0], ["Mn", "2d", 0.5, 0, 0.5], ["C", "4e", 0.0696, 0.142, 0.3814], ["C", "4e", 0.1167, 0.1036, 0.7799], ["C", "4e", 0.1441, 0.2415, 0.6521], ["C", "4e", 0.2222, 0.6322, 0.1047], ["O", "4e", 0.339, 0.5422, 0.5885], ["O", "4e", 0.4784, 0.6602, 0.4449], ["O", "4e", 0.3847, 0.6017, 0.8216], ["N", "4e", 0.0448, 0.063, 0.8397], ["N", "4e", 0.1, 0.1709, 0.0907], ["N", "4e", 0.127, 0.6546, 0.1686], ["N", "4e", 0.2001, 0.1408, 0.714], ["N", "4e", 0.2474, 0.134, 0.4187], ["N", "4e", 0.3206, 0.6145, 0.0543], ["H", "4e", 0.3719, 0.6958, 0.3674], ["H", "4e", 0.3775, 0.598, 0.5397], ["H", "4e", 0.2358, 0.5907, 0.7709], ["H", "4e", 0.4015, 0.035, 0.0836], ["H", "4e", 0.5683, 0.0833, 0.7397], ["H", "4e", 0.5713, 0.7274, 0.4885]], "relaxed_in": "r²SCAN+rVV10", "starting_structure": "a measured one from the Crystallography Open Database"}, "ground_state": {"method": "r²SCAN+rVV10", "program": "dft", "energy_above_hull_meV_per_atom": 230, "magnetic_order": "antiferromagnetic"}, "notes_on_the_results": {"notes": ["In the calculated order, spins are opposed in half of the Mn1–Mn2 pairs at 5.34 Å and in half at 6.66 Å. An element's sites are numbered as they come in the structure. The real crystal's pattern can be another.", "It isn't an altermagnet, since a translation takes one spin's atoms to the other's, which makes the two spins' bands the same at every k-point. Of the orders that were searched, the best altermagnet lies 1.2 meV per Mn higher.", "The remaining notes are on the crystal's structure and ground state.", "The crystal's relaxation moved far from the starting structure.", "Its volume ends 8% smaller than in the measured structure from which it began. The calculation leaves out thermal and zero-point expansion."]}}